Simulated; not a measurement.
{"material": "monolayer ZrSe₂ on ZrC(100)", "family": "contacts to monolayer semiconductors", "design": {"channel": "ZrSe2", "contact": "ZrC", "face": null}, "system": "monolayer ZrSe₂ on ZrC(100)", "channel": "ZrSe₂", "contact": "ZrC", "contact_structure": "rock salt", "contact_face": "(100)", "method": "One unstrained sheet on a slab of the contact, relaxed in r²SCAN+rVV10 by our DFT code, with 0.1 eV of Gaussian smearing, from a structure that the learned potential PET-MAD had chosen and relaxed. The Fermi level and the electrostatic potential are from r²SCAN+rVV10 single points in our DFT code. The work of separation is from r²SCAN+rVV10 single points on the whole and its two parts, in our DFT code. The free sheet's HSE06 band edges, from our DFT code, with corrections for spin–orbit coupling and the k-mesh from r²SCAN+rVV10 in VASP 6.6.1 (our patched build), are placed by the electrostatic potential at the sheet's innermost atoms. The values are the cells' weighted mean. The sheet can shift the work function even of this contact's underside, so that is taken from a single point on each bare slab, with the contact's atoms left in place, in r²SCAN+rVV10 in our DFT code. The change in the vacuum level is counted from that bare underside too, so it includes any change that the sheet makes by moving the contact's top atoms.", "check_against_measurements": {"summary": "Against published spectra of 18 monolayers on clean conductors (such as those of Bruix et al.), hole barriers were 0.20 eV off (root mean square, and 0.64 at worst), and the change from one channel to another 0.13 eV off, while three monolayer transistors' electron barriers (Xing et al. and Liu et al.) were 0.16 to 0.63 eV under the calculated ones. The change from one contact to another is much less sure: in those spectra it was 0.23 eV off, no better than predicting no change (0.20), and in devices, mostly of thicker flakes that were calculated as one sheet, it was 0.34 eV off against 0.42, a gain that rests on one laboratory's series, with only 5 of 14 large calculated changes measured at half their size or more. One more measured contact gave no result, as its relaxation didn't settle. A later comparison, with one spectrum each of MoSSe, WSSe, PtTe₂, phosphorene, arsenene and PbI₂ (such as that of Sakano et al.), was worse: their hole barriers were 0.38 eV off (0.73 for phosphorene), and a change of channel 0.41 eV, against 0.73 for predicting none. Beyond those, only the dichalcogenides of Mo and W, PtSe₂, InSe and GaSe were compared. The other properties, the metallic compounds and most of the other contacts weren't.", "properties": {"electron barrier": {"bar": "missed, with an error of 0.23 eV in a change of contact in spectra, against 0.20 for predicting no change, though it met the bar in devices and, over all the spectra, for a change of channel", "least_change_taken_as_resolved": "0.45 eV"}, "hole barrier": {"bar": "missed, with an error of 0.23 eV in a change of contact in spectra, against 0.20 for predicting no change, though it met the bar in devices and, over all the spectra, for a change of channel", "least_change_taken_as_resolved": "0.45 eV"}}, "failed": {"a barrier's change between two contacts, against spectra": "an error in a change of 0.23 eV, against a bar of 0.40 and 0.20 for predicting no change, though it beat that against devices"}}, "limits": "This is an ideal, clean and static contact to an undoped sheet, unlike a metal that is evaporated straight onto one. The free sheet's edges are moved rigidly, which leaves out the contact's screening of the gap and the mixing of their states. Barriers read from transistors can be far lower. Only pure Fe, Co and Ni have spin, and no charge density wave is looked for, though a contact's free top layer can relax into one. A thin slab's work function and the change in its vacuum level swing with its thickness, and the sheet can settle differently on each slab. Here the two slabs' changes are 0.13 eV apart (3.2% of the work function).", "caution": "Some of these results are doubtful; see the notes after them.", "definitions": "The electron barrier is the sheet's conduction edge less the Fermi level, and the hole barrier the Fermi level less its valence edge. The spacing is between the two facing planes of atoms. The work of separation parts the two without letting either relax.", "free_sheet": {"structure": "1T", "lattice_A": [3.792, 3.792], "ionisation_energy_eV": 6.015, "electron_affinity_eV": 4.972}, "values": {"electron_barrier_eV": null, "hole_barrier_eV": null, "work_function_of_slab_underside_eV": 3.981, "vacuum_level_change_on_adding_sheet_eV": 1.058, "rigid_work_of_separation_J_per_m2": 0.797, "spacing_between_outer_planes_A": 2.953}, "cells": [{"contact_thickness": "4 planes", "contact_strains": [-0.0022, -0.0124], "area_A2": 87.18, "weight": 0.5, "values": {"electron_barrier_eV": null, "hole_barrier_eV": null, "work_function_of_slab_underside_eV": 3.911, "vacuum_level_change_on_adding_sheet_eV": 1.123, "rigid_work_of_separation_J_per_m2": 0.811, "spacing_between_outer_planes_A": 2.953}, "largest_force_eV_per_A": 0.025, "structure_from_learned_potential": {"cell_A": [[0.0, 6.568, 0.0], [-13.273, -3.284, 0.0], [0.0, 0.0, 27.202]], "symbols": ["Zr", "Se", "Se", "Zr", "Se", "Se", "Zr", "Se", "Se", "Zr", "Se", "Se", "Zr", "Se", "Se", "Zr", "Se", "Se", "Zr", "Se", "Se", "Zr", "Zr", "Zr", "Zr", "Zr", "Zr", "Zr", "Zr", "C", "C", "C", "C", "C", "C", "C", "C", "Zr", "Zr", "Zr", "Zr", "Zr", "Zr", "Zr", "Zr", "C", "C", "C", "C", "C", "C", "C", "C", "Zr", "Zr", "Zr", "Zr", "Zr", "Zr", "Zr", "Zr", "C", "C", "C", "C", "C", "C", "C", "C", "Zr", "Zr", "Zr", "Zr", "Zr", "Zr", "Zr", "Zr", "C", "C", "C", "C", "C", "C", "C", "C"], "positions_A": [[-11.838, 5.526, 18.675], [-11.825, 7.729, 20.195], [-9.938, 6.601, 17.041], [-8.039, 5.526, 18.673], [-8.047, 7.728, 20.194], [-6.169, 6.612, 17.038], [-9.938, 8.818, 18.613], [-9.936, 10.984, 20.2], [-8.023, 9.913, 17.031], [-4.24, 5.528, 18.652], [-4.258, 7.718, 20.198], [-2.381, 6.625, 17.031], [-6.153, 8.816, 18.634], [-6.134, 10.993, 20.2], [-4.218, 9.908, 17.03], [-0.45, 5.532, 18.633], [-0.465, 7.708, 20.202], [1.424, 6.63, 17.032], [-2.363, 8.812, 18.655], [-2.341, 11.003, 20.198], [-0.433, 9.896, 17.039], [0.008, -0.001, 14.048], [-3.307, -0.001, 14.056], [-6.628, -0.0, 14.065], [-9.952, 0.001, 14.066], [-0.004, 3.284, 14.065], [-3.326, 3.283, 14.056], [-6.642, 3.283, 14.048], [-9.954, 3.284, 14.041], [-11.613, -1.631, 14.0], [-1.656, 1.646, 14.003], [-4.974, 1.639, 14.005], [-8.294, 1.636, 14.007], [-11.614, 1.636, 14.006], [-1.661, 4.923, 14.005], [-4.98, 4.93, 14.004], [-8.296, -1.632, 14.0], [-11.614, 1.642, 11.716], [-1.659, 4.926, 11.716], [-4.977, 4.926, 11.716], [-8.296, -1.642, 11.716], [-11.614, -1.642, 11.716], [-1.659, 1.642, 11.716], [-4.977, 1.642, 11.716], [-8.296, 1.642, 11.716], [-9.955, 3.284, 11.738], [0.0, 6.568, 11.738], [-3.318, 0.0, 11.738], [-6.636, 0.0, 11.738], [-9.955, 0.0, 11.738], [0.0, 3.284, 11.738], [-3.318, 3.284, 11.738], [-6.636, 3.284, 11.738], [-9.955, 0.0, 9.382], [0.0, 3.284, 9.382], [-3.318, 3.284, 9.382], [-6.636, 3.284, 9.382], [-9.955, 3.284, 9.382], [0.0, 0.0, 9.382], [-3.318, 0.0, 9.382], [-6.636, 0.0, 9.382], [-8.296, 1.642, 9.335], [-11.614, 1.642, 9.335], [-1.659, 4.926, 9.335], [-4.977, 4.926, 9.335], [-8.296, -1.642, 9.335], [-11.614, -1.642, 9.335], [-1.659, 1.642, 9.335], [-4.977, 1.642, 9.335], [-8.296, -1.642, 7.071], [-11.614, -1.642, 7.071], [-1.659, 1.642, 7.071], [-4.977, 1.642, 7.071], [-8.296, 1.642, 7.071], [-11.614, 1.642, 7.071], [-1.659, 4.926, 7.071], [-4.977, 4.926, 7.071], [-6.636, 0.0, 7.0], [-9.955, 0.0, 7.0], [-13.273, 0.0, 7.0], [-3.318, 3.284, 7.0], [-6.636, 3.284, 7.0], [-9.955, 3.284, 7.0], [-13.273, -3.284, 7.0], [-3.318, 0.0, 7.0]]}, "structure_after_dft": {"cell_A": [[0.0, 6.568, 0.0], [-13.273, -3.284, 0.0], [0.0, 0.0, 27.202]], "symbols": ["Zr", "Se", "Se", "Zr", "Se", "Se", "Zr", "Se", "Se", "Zr", "Se", "Se", "Zr", "Se", "Se", "Zr", "Se", "Se", "Zr", "Se", "Se", "Zr", "Zr", "Zr", "Zr", "Zr", "Zr", "Zr", "Zr", "C", "C", "C", "C", "C", "C", "C", "C", "Zr", "Zr", "Zr", "Zr", "Zr", "Zr", "Zr", "Zr", "C", "C", "C", "C", "C", "C", "C", "C", "Zr", "Zr", "Zr", "Zr", "Zr", "Zr", "Zr", "Zr", "C", "C", "C", "C", "C", "C", "C", "C", "Zr", "Zr", "Zr", "Zr", "Zr", "Zr", "Zr", "Zr", "C", "C", "C", "C", "C", "C", "C", "C"], "positions_A": [[-11.831, 5.523, 18.627], [-11.827, 7.723, 20.144], [-9.937, 6.608, 16.994], [-8.04, 5.522, 18.626], [-8.045, 7.722, 20.145], [-6.163, 6.613, 16.995], [-9.937, 8.811, 18.568], [-9.935, 10.982, 20.158], [-8.024, 9.916, 16.985], [-4.249, 5.52, 18.614], [-4.257, 7.714, 20.156], [-2.382, 6.624, 16.994], [-6.144, 8.806, 18.586], [-6.139, 10.987, 20.159], [-4.217, 9.907, 16.994], [-0.455, 5.524, 18.583], [-0.458, 7.702, 20.16], [1.426, 6.634, 16.984], [-2.348, 8.804, 18.617], [-2.341, 10.999, 20.155], [-0.437, 9.896, 16.996], [0.012, 0.001, 14.058], [-3.302, 0.001, 14.065], [-6.627, 0.0, 14.065], [-9.954, -0.001, 14.063], [-0.009, 3.284, 14.065], [-3.334, 3.285, 14.065], [-6.649, 3.285, 14.058], [-9.955, 3.284, 14.053], [-11.612, -1.636, 14.013], [-1.655, 1.644, 14.017], [-4.975, 1.64, 14.019], [-8.295, 1.637, 14.016], [-11.614, 1.637, 14.016], [-1.661, 4.924, 14.02], [-4.981, 4.927, 14.017], [-8.298, -1.637, 14.013], [-11.614, 1.642, 11.729], [-1.659, 4.926, 11.729], [-4.977, 4.926, 11.729], [-8.296, -1.642, 11.729], [-11.614, -1.642, 11.729], [-1.659, 1.642, 11.729], [-4.977, 1.642, 11.729], [-8.296, 1.642, 11.729], [-9.955, 3.284, 11.733], [0.0, 6.568, 11.733], [-3.318, 0.0, 11.733], [-6.636, 0.0, 11.733], [-9.955, 0.0, 11.733], [0.0, 3.284, 11.733], [-3.318, 3.284, 11.733], [-6.636, 3.284, 11.733], [-9.955, 0.0, 9.39], [0.0, 3.284, 9.39], [-3.318, 3.284, 9.39], [-6.636, 3.284, 9.39], [-9.955, 3.284, 9.39], [0.0, 0.0, 9.39], [-3.318, 0.0, 9.39], [-6.636, 0.0, 9.39], [-8.296, 1.642, 9.347], [-11.614, 1.642, 9.347], [-1.659, 4.926, 9.347], [-4.977, 4.926, 9.347], [-8.296, -1.642, 9.347], [-11.614, -1.642, 9.347], [-1.659, 1.642, 9.347], [-4.977, 1.642, 9.347], [-8.296, -1.642, 7.089], [-11.614, -1.642, 7.089], [-1.659, 1.642, 7.089], [-4.977, 1.642, 7.089], [-8.296, 1.642, 7.089], [-11.614, 1.642, 7.089], [-1.659, 4.926, 7.089], [-4.977, 4.926, 7.089], [-6.636, 0.0, 7.035], [-9.955, 0.0, 7.035], [-13.273, 0.0, 7.035], [-3.318, 3.284, 7.035], [-6.636, 3.284, 7.035], [-9.955, 3.284, 7.035], [-13.273, -3.284, 7.035], [-3.318, 0.0, 7.035]]}}, {"contact_thickness": "5 planes", "contact_strains": [-0.0022, -0.0124], "area_A2": 87.18, "weight": 0.5, "values": {"electron_barrier_eV": null, "hole_barrier_eV": null, "work_function_of_slab_underside_eV": 4.05, "vacuum_level_change_on_adding_sheet_eV": 0.994, "rigid_work_of_separation_J_per_m2": 0.783, "spacing_between_outer_planes_A": 2.952}, "largest_force_eV_per_A": 0.029, "structure_from_learned_potential": {"cell_A": [[0.0, 6.568, 0.0], [-13.273, -3.284, 0.0], [0.0, 0.0, 29.574]], "symbols": ["Zr", "Se", "Se", "Zr", "Se", "Se", "Zr", "Se", "Se", "Zr", "Se", "Se", "Zr", "Se", "Se", "Zr", "Se", "Se", "Zr", "Se", "Se", "Zr", "Zr", "Zr", "Zr", "Zr", "Zr", "Zr", "Zr", "C", "C", "C", "C", "C", "C", "C", "C", "Zr", "Zr", "Zr", "Zr", "Zr", "Zr", "Zr", "Zr", "C", "C", "C", "C", "C", "C", "C", "C", "Zr", "Zr", "Zr", "Zr", "Zr", "Zr", "Zr", "Zr", "C", "C", "C", "C", "C", "C", "C", "C", "Zr", "Zr", "Zr", "Zr", "Zr", "Zr", "Zr", "Zr", "C", "C", "C", "C", "C", "C", "C", "C", "Zr", "Zr", "Zr", "Zr", "Zr", "Zr", "Zr", "Zr", "C", "C", "C", "C", "C", "C", "C", "C"], "positions_A": [[-13.72, 5.533, 21.006], [-13.735, 7.709, 22.574], [-11.845, 6.63, 19.406], [-9.935, 5.534, 20.987], [-9.932, 7.702, 22.573], [-8.02, 6.629, 19.404], [-11.834, 8.811, 21.046], [-11.822, 11.013, 22.567], [-9.935, 9.887, 19.413], [-6.149, 5.533, 21.007], [-6.131, 7.711, 22.573], [-4.215, 6.624, 19.403], [-8.036, 8.811, 21.044], [-8.043, 11.012, 22.566], [-6.165, 9.898, 19.411], [-2.359, 5.529, 21.027], [-2.338, 7.72, 22.57], [-0.43, 6.612, 19.412], [-4.237, 8.813, 21.024], [-4.255, 11.003, 22.57], [-2.378, 9.91, 19.404], [-0.003, -0.001, 16.433], [-3.326, -0.001, 16.424], [-6.642, -0.001, 16.416], [-9.954, -0.001, 16.409], [0.007, 3.283, 16.416], [-3.308, 3.283, 16.424], [-6.629, 3.284, 16.433], [-9.953, 3.285, 16.434], [-11.615, -1.649, 16.381], [-1.662, 1.638, 16.38], [-4.981, 1.645, 16.378], [-8.297, 1.652, 16.375], [-11.613, 1.653, 16.375], [-1.655, 4.93, 16.378], [-4.973, 4.923, 16.38], [-8.294, -1.649, 16.381], [-11.614, 1.642, 14.085], [-1.659, 4.926, 14.085], [-4.977, 4.926, 14.085], [-8.296, -1.642, 14.085], [-11.614, -1.642, 14.085], [-1.659, 1.642, 14.085], [-4.977, 1.642, 14.085], [-8.296, 1.642, 14.085], [-9.955, 3.284, 14.109], [0.0, 6.568, 14.109], [-3.318, 0.0, 14.109], [-6.636, 0.0, 14.109], [-9.955, 0.0, 14.109], [0.0, 3.284, 14.109], [-3.318, 3.284, 14.109], [-6.636, 3.284, 14.109], [-9.955, 0.0, 11.727], [0.0, 3.284, 11.727], [-3.318, 3.284, 11.727], [-6.636, 3.284, 11.727], [-9.955, 3.284, 11.727], [0.0, 0.0, 11.727], [-3.318, 0.0, 11.727], [-6.636, 0.0, 11.727], [-8.296, 1.642, 11.713], [-11.614, 1.642, 11.713], [-1.659, 4.926, 11.713], [-4.977, 4.926, 11.713], [-8.296, -1.642, 11.713], [-11.614, -1.642, 11.713], [-1.659, 1.642, 11.713], [-4.977, 1.642, 11.713], [-8.296, -1.642, 9.385], [-11.614, -1.642, 9.385], [-1.659, 1.642, 9.385], [-4.977, 1.642, 9.385], [-8.296, 1.642, 9.385], [-11.614, 1.642, 9.385], [-1.659, 4.926, 9.385], [-4.977, 4.926, 9.385], [-6.636, 0.0, 9.347], [-9.955, 0.0, 9.347], [-13.273, 0.0, 9.347], [-3.318, 3.284, 9.347], [-6.636, 3.284, 9.347], [-9.955, 3.284, 9.347], [-13.273, -3.284, 9.347], [-3.318, 0.0, 9.347], [-6.636, 3.284, 7.079], [-9.955, 3.284, 7.079], [-13.273, 3.284, 7.079], [-3.318, 0.0, 7.079], [-6.636, 0.0, 7.079], [-9.955, 0.0, 7.079], [-13.273, 0.0, 7.079], [-3.318, 3.284, 7.079], [-4.977, 4.926, 7.0], [-8.296, -1.642, 7.0], [-11.614, -1.642, 7.0], [-1.659, 1.642, 7.0], [-4.977, 1.642, 7.0], [-8.296, 1.642, 7.0], [-11.614, 1.642, 7.0], [-1.659, 4.926, 7.0]]}, "structure_after_dft": {"cell_A": [[0.0, 6.568, 0.0], [-13.273, -3.284, 0.0], [0.0, 0.0, 29.574]], "symbols": ["Zr", "Se", "Se", "Zr", "Se", "Se", "Zr", "Se", "Se", "Zr", "Se", "Se", "Zr", "Se", "Se", "Zr", "Se", "Se", "Zr", "Se", "Se", "Zr", "Zr", "Zr", "Zr", "Zr", "Zr", "Zr", "Zr", "C", "C", "C", "C", "C", "C", "C", "C", "Zr", "Zr", "Zr", "Zr", "Zr", "Zr", "Zr", "Zr", "C", "C", "C", "C", "C", "C", "C", "C", "Zr", "Zr", "Zr", "Zr", "Zr", "Zr", "Zr", "Zr", "C", "C", "C", "C", "C", "C", "C", "C", "Zr", "Zr", "Zr", "Zr", "Zr", "Zr", "Zr", "Zr", "C", "C", "C", "C", "C", "C", "C", "C", "Zr", "Zr", "Zr", "Zr", "Zr", "Zr", "Zr", "Zr", "C", "C", "C", "C", "C", "C", "C", "C"], "positions_A": [[-13.725, 5.524, 20.945], [-13.728, 7.703, 22.526], [-11.843, 6.636, 19.35], [-9.934, 5.526, 20.93], [-9.932, 7.698, 22.523], [-8.021, 6.635, 19.351], [-11.827, 8.81, 20.996], [-11.824, 11.011, 22.51], [-9.934, 9.891, 19.361], [-6.141, 5.523, 20.948], [-6.135, 7.704, 22.524], [-4.214, 6.624, 19.361], [-8.038, 8.809, 20.994], [-8.042, 11.01, 22.51], [-6.16, 9.897, 19.362], [-2.344, 5.521, 20.983], [-2.337, 7.718, 22.52], [-0.434, 6.611, 19.362], [-4.246, 8.805, 20.98], [-4.254, 11.001, 22.521], [-2.378, 9.91, 19.36], [-0.008, 0.0, 16.431], [-3.332, 0.001, 16.431], [-6.648, 0.001, 16.425], [-9.955, -0.0, 16.42], [0.012, 3.285, 16.424], [-3.304, 3.286, 16.431], [-6.627, 3.285, 16.431], [-9.954, 3.284, 16.429], [-11.614, -1.648, 16.383], [-1.66, 1.639, 16.387], [-4.98, 1.643, 16.385], [-8.297, 1.648, 16.381], [-11.612, 1.648, 16.381], [-1.656, 4.928, 16.384], [-4.976, 4.924, 16.387], [-8.295, -1.648, 16.383], [-11.614, 1.642, 14.096], [-1.659, 4.926, 14.096], [-4.977, 4.926, 14.096], [-8.296, -1.642, 14.096], [-11.614, -1.642, 14.096], [-1.659, 1.642, 14.096], [-4.977, 1.642, 14.096], [-8.296, 1.642, 14.096], [-9.955, 3.284, 14.106], [0.0, 6.568, 14.106], [-3.318, 0.0, 14.106], [-6.636, 0.0, 14.106], [-9.955, 0.0, 14.106], [0.0, 3.284, 14.106], [-3.318, 3.284, 14.106], [-6.636, 3.284, 14.106], [-9.955, 0.0, 11.747], [0.0, 3.284, 11.747], [-3.318, 3.284, 11.747], [-6.636, 3.284, 11.747], [-9.955, 3.284, 11.747], [0.0, 0.0, 11.747], [-3.318, 0.0, 11.747], [-6.636, 0.0, 11.747], [-8.296, 1.642, 11.724], [-11.614, 1.642, 11.724], [-1.659, 4.926, 11.724], [-4.977, 4.926, 11.724], [-8.296, -1.642, 11.724], [-11.614, -1.642, 11.724], [-1.659, 1.642, 11.724], [-4.977, 1.642, 11.724], [-8.296, -1.642, 9.396], [-11.614, -1.642, 9.396], [-1.659, 1.642, 9.396], [-4.977, 1.642, 9.396], [-8.296, 1.642, 9.396], [-11.614, 1.642, 9.396], [-1.659, 4.926, 9.396], [-4.977, 4.926, 9.396], [-6.636, 0.0, 9.356], [-9.955, 0.0, 9.356], [-13.273, 0.0, 9.356], [-3.318, 3.284, 9.356], [-6.636, 3.284, 9.356], [-9.955, 3.284, 9.356], [-13.273, -3.284, 9.356], [-3.318, 0.0, 9.356], [-6.636, 3.284, 7.098], [-9.955, 3.284, 7.098], [-13.273, 3.284, 7.098], [-3.318, 0.0, 7.098], [-6.636, 0.0, 7.098], [-9.955, 0.0, 7.098], [-13.273, 0.0, 7.098], [-3.318, 3.284, 7.098], [-4.977, 4.926, 7.043], [-8.296, -1.642, 7.043], [-11.614, -1.642, 7.043], [-1.659, 1.642, 7.043], [-4.977, 1.642, 7.043], [-8.296, 1.642, 7.043], [-11.614, 1.642, 7.043], [-1.659, 4.926, 7.043]]}}], "notes_on_the_results": {"why_null": "Values of electron_barrier_eV and hole_barrier_eV that aren't known to be sound are left out.", "notes": ["some of the sheet's atoms lie about a bond's length from the contact's, so mixed states may lie in its gap"]}, "run_times": ["starting structure from the learned potential PET-MAD, 2 runs (85 to 101 atoms): 56 to 62 s each on 16 vCPUs (AMD EPYC).", "r²SCAN+rVV10 relaxation in our DFT code (85 atoms): 176 s on 16 vCPUs (AMD EPYC).", "r²SCAN+rVV10 single point in our DFT code, 2 runs (85 to 101 atoms): 104 to 143 s each on 60 vCPUs (Intel Xeon).", "r²SCAN+rVV10 single points on the whole and its two parts in our DFT code (85 atoms): 197 s on 16 vCPUs (AMD EPYC).", "r²SCAN+rVV10 relaxation in our DFT code (101 atoms): 109 s on 60 vCPUs (AMD EPYC).", "r²SCAN+rVV10 single points on the whole and its two parts in our DFT code (101 atoms): 213 s on 60 vCPUs (AMD EPYC).", "single point in r²SCAN+rVV10, in our DFT code, 2 runs (64 to 80 atoms): 48 to 80 s each on 16 vCPUs (AMD EPYC)."]}